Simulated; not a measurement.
{"formula": "NaBrO3", "space_group": "P2_13", "property": "Bader charges", "method": {"name": "r²SCAN, with Bader's analysis of the density", "program": "our DFT code", "known_error": "In our tests on over 100 crystals, our DFT code's and VASP's mean charges of an element differed by 0.01 e in the median, and by about 0.3 e at most, in perchlorates, where our DFT code's match a calculation with all the electrons."}, "notes": ["A Bader charge is not an oxidation state: in a salt it's usually smaller, and in an alloy it also counts how the atoms share the space.", "Our own script averages the atoms' charges, and gives any maximum of the density on a bond between two like atoms of a non-metal or metalloid to those atoms.", "The remaining notes are on the crystal's structure and ground state.", "The gap in r²SCAN is typically 20 to 30% too narrow, by our tests."], "structure": {"cell": {"a": 6.671}, "sites": [["Na", "4a", 0.0774, 0.0774, 0.0774], ["Br", "4a", 0.4039, 0.4039, 0.4039], ["O", "12b", 0.0058, 0.2147, 0.4017]], "relaxed_in": "r²SCAN", "starting_structure": "a measured one from the Crystallography Open Database"}, "values": {"mean_charges_e": {"Na": 0.9, "Br": 2.13, "O": -1.01}, "mean_basin_volumes_Å3": {"Na": 8.8, "Br": 13.6, "O": 17.3}}, "ground_state": {"method": "r²SCAN", "program": "our DFT code", "energy_above_hull_meV_per_atom": 127, "magnetic_order": "none"}, "run_times": {"this_property": ["Our DFT code, r²SCAN single point with Bader charges (20 atoms, 128 k-points): 19 s on 4 vCPUs (AMD EPYC)."]}}